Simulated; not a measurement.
{"formula": "Na2AgCuCl4", "space_group": "Pmn2_1", "property": "Bader charges", "method": {"name": "r²SCAN+rVV10, with Bader's analysis of the density", "program": "our DFT code", "known_error": "In our tests on over 100 crystals, our DFT code's and VASP's mean charges of an element differed by 0.01 e in the median, and by about 0.3 e at most, in perchlorates, where our DFT code's match a calculation with all the electrons."}, "notes": ["Sites are numbered by element in the order of the structure's list, and are given only where an element's atoms differ by 0.05 e or more.", "A Bader charge is not an oxidation state: in a salt it's usually smaller, and in an alloy it also counts how the atoms share the space.", "Our own script averages the atoms' charges, and gives any maximum of the density on a bond between two like atoms of a non-metal or metalloid to those atoms.", "The remaining notes are on the crystal's structure and ground state.", "r²SCAN binds monovalent Cu in halides too weakly against divalent Cu and the metal, by 0.3 to 0.5 eV for each Cu atom in our tests against measurement. So it makes the real CuCl, CuBr and CuI unstable, and halides with less Cu too stable.", "r²SCAN+rVV10 puts Cu's and Ag's filled d levels too high, so such a compound's gap is typically 1 to 2 eV too narrow, and can close."], "caution": "The crystal's structure or ground state is in some doubt; see the notes after the results.", "values": {"mean_charges_e": {"Na": 0.89, "Ag": 0.57, "Cu": 0.61, "Cl": -0.74}, "charges_of_unlike_sites_e": {"Cl1": -0.78, "Cl2": -0.78, "Cl3": -0.7}, "mean_basin_volumes_Å3": {"Na": 9.5, "Ag": 21.2, "Cu": 15.4, "Cl": 28.8}}, "structure": {"cell": {"a": 7.704, "b": 6.411, "c": 6.918}, "sites": [["Na", "4b", 0.2448, 0.3387, 0], ["Ag", "2a", 0, 0.1218, 0.5298], ["Cu", "2a", 0, 0.7831, 0.9644], ["Cl", "2a", 0, 0.4629, 0.7233], ["Cl", "2a", 0, 0.5719, 0.2196], ["Cl", "4b", 0.2301, 0.9437, 0.816]], "relaxed_in": "r²SCAN+rVV10", "starting_structure": "a calculated one from the Alexandria database"}, "ground_state": {"method": "r²SCAN+rVV10", "program": "our DFT code", "energy_above_hull_meV_per_atom": 70, "magnetic_order": "none"}, "notes_on_the_results": {"notes": ["The remaining notes are on the crystal's structure and ground state.", "The crystal's relaxation moved far from the starting structure."]}, "run_times": {"this_property": ["Our DFT code, r²SCAN+rVV10 single point with Bader charges (16 atoms, 120 k-points): 9 s on 16 vCPUs (AMD EPYC)."]}}